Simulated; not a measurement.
{"formula": "Ba2MgBiSb", "space_group": "Cmc2_1", "property": "point defect", "of": {"defect": "C on Sb's site"}, "method": {"name": "HSE06 supercell at one k-point, with the atoms held where r²SCAN+rVV10 left them after a search in PBEsol, and corrected for its size", "program": "VASP 6.6.1, with our DFT code for the band gap and the permittivities, and pydefect 0.10.1 for the correction"}, "notes": ["Charges from +1 to −1 were calculated, in a supercell of 50 atoms whose images lie 12.8 Å apart. There, at one mean-value k-point, away from Γ, VASP relaxed ten defect structures with PBEsol, and then, with r²SCAN+rVV10, the best at each charge that the defect held. A relaxation stops, often at its first step in the second functional, once it is predicted to gain under 4 meV more in the first or 8 meV in the second, and that gain is counted. One that runs out of steps may have up to 50 meV left. The size correction (after Kumagai and Oba) uses a static permittivity of 15.3 to 15.9 by axis.", "Each charge's spin was chosen at a k-point that splits degenerate levels, and in PBEsol unless another came close there, so a higher one may be the true one. Only the nearest neighbours are listed, so longer bonds may be left out.", "The remaining notes are on the crystal's structure and ground state.", "The ground state's two gaps alone don't show whether spin–orbit coupling has inverted the bands.", "Without spin–orbit coupling, the gap in r²SCAN+rVV10 of a compound of Pb, Bi or Po can be far wider than the real one, as it is in PbTe and Bi₂Te₃.", "With spin–orbit coupling a gap in r²SCAN+rVV10 is usually too narrow, unless the bands are inverted, so it needn't be nearer the real one than the gap without."], "caution": "Some of these results are doubtful; see the notes after them.", "values": {"host_band_gap_eV": 1.19, "stable_charges": [1, 0, -1], "transition_levels": [{"charges": "+1/0", "above_valence_band_eV": 0.25, "below_conduction_band_eV": 0.94}, {"charges": "0/-1", "above_valence_band_eV": 0.71, "below_conduction_band_eV": 0.49}]}, "structure": {"cell": {"a": 4.957, "b": 18.597, "c": 8.423}, "sites": [["Ba", "4a", 0, 0.033, 0], ["Ba", "4a", 0, 0.2022, 0.3171], ["Mg", "4a", 0, 0.4085, 0.145], ["Bi", "4a", 0, 0.1693, 0.7258], ["Sb", "4a", 0, 0.44, 0.7946]], "relaxed_in": "r²SCAN+rVV10", "starting_structure": "a calculated one from the Open Quantum Materials Database"}, "ground_state": {"method": "r²SCAN+rVV10", "program": "our DFT code", "energy_above_hull_meV_per_atom": 5, "magnetic_order": "none"}, "notes_on_the_results": {"notes": ["VASP then ran HSE06 on four of the defect's structures and on the perfect cell, with the atoms held. Those are the states that were stable in r²SCAN or might become so, and the hybrid hasn't tested any other charge. The valence-band top is the perfect cell's highest level, moved by r²SCAN's step from its k-point to the true top, and the gap of 1.2 eV is HSE06's by our DFT code. These values leave out spin–orbit coupling, which narrows the ground state's gap by 0.30 eV.", "As the Fermi level rises through the gap, the defect's charge goes from +1 to 0, then −1. (+1/0) lies 0.25 eV above the valence-band top and 0.94 eV below the conduction-band bottom. (0/−1) lies 0.71 eV above the valence-band top and 0.49 eV below the conduction-band bottom.", "Counting from the valence-band top, the study from r²SCAN+rVV10's energies, in the same gap, has (+1/0) at 0.18 eV; (0/−1) at 0.68 eV.", "At a charge of −1, it has 2 Mg at 2.17 to 2.22 Å and 4 Ba at 2.88 to 3.53 Å, where Sb had 2 Mg at 3.01 to 3.09 Å and 6 Ba at 3.48 to 3.63 Å (of which 2 Ba are now 4.15 to 4.28 Å away), and lies 0.7 Å off the site, and one Mg atom has moved 1.1 Å towards the defect's site. At a charge of 0, with one unpaired electron and 73% of the atoms' spin on one C, it has 2 Mg at 2.26 Å and 4 Ba at 2.78 to 3.73 Å, where Sb had 2 Mg at 3.01 to 3.09 Å and 6 Ba at 3.48 to 3.63 Å (of which 2 Ba are now 4.24 to 4.33 Å away), and lies 0.8 Å off the site. At a charge of +1, with two unpaired electrons and 75% of the atoms' spin on one C, it has 2 Mg at 2.34 Å and 2 Ba at 2.91 Å, where Sb had 2 Mg at 3.01 to 3.09 Å and 6 Ba at 3.48 to 3.63 Å (of which 4 Ba are now 3.84 to 4.44 Å away), and lies 0.9 Å off the site.", "Another form of this crystal is 1 meV per atom lower, so this one may be unstable to a distortion that this supercell can't hold."], "on_the_method": {"known_error": "Only two deep acceptors' levels were checked, which were 0.06 and 0.13 eV deeper than measured."}}, "run_times": {"this_property": ["Our DFT code, r²SCAN single point, 2 runs (10 atoms): 15 s (24 k-points) and 37 s (144 k-points) on 4 vCPUs (AMD EPYC).", "Our DFT code, r²SCAN single point with band energies, 2 runs (10 atoms, 24 k-points): 18 s (bands at 9 k-points) and 37 s (bands at 47 k-points) on 4 vCPUs (AMD EPYC).", "Our DFT code, HSE06 single point with band energies (10 atoms, 48 k-points, bands at 2 k-points): 1.8 min on 32 vCPUs (AMD EPYC).", "Our DFT code, r²SCAN single point with band energies (10 atoms, 48 k-points, bands at 4 k-points): 18 s on 4 vCPUs (AMD EPYC).", "Our DFT code, r²SCAN DFPT Γ-point phonons, permittivity and Born charges with their ground state (10 atoms, 60 k-points, 225-point k-mesh for the density and further k-points of its own for the field's response): 2.5 min on 16 vCPUs (AMD EPYC).", "pydefect, finite-size charge corrections, 17 runs: 2 to 4 s each on 4 vCPUs (AMD EPYC), summing to 40 s.", "Its runs, timed or not, include those on the perfect crystal, and the semilocal search for the defect's structures."]}}